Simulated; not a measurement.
{"formula": "TaNiB", "space_group": "P2_1/m", "property": "plasma frequency and Fermi velocity", "method": {"name": "r²SCAN", "program": "The DFT code and BoltzTraP2 26.3.1", "known_error": "In our tests on 28 metals, its plasma frequencies missed the measured ones by 13% in the median and were mostly too high, most of all in the magnets Fe and FeSn, at 1.7 and 2.6 times the measured."}, "notes": ["BoltzTraP2 interpolated the bands from 2100 irreducible k-points. The sums over the Fermi surface are at 300 K, without spin–orbit coupling. The plasma frequency is Drude's, unscreened. All electrons are taken to have one mean free path λ, which isn't calculated. Correlations that make electrons heavier are left out."], "caution": "The crystal's structure or ground state is in some doubt; see the notes after the results.", "structure": {"cell": {"a": 5.836, "b": 3.335, "c": 10.041, "beta": 90.36}, "sites": [["Ta", "2e", 0.0303, 0.25, 0.2109], ["Ta", "2e", 0.5321, 0.25, 0.1206], ["Ta", "2e", 0.6541, 0.25, 0.4205], ["Ni", "2e", 0.002, 0.25, 0.5887], ["Ni", "2e", 0.1429, 0.25, 0.9625], ["Ni", "2e", 0.6359, 0.25, 0.7022], ["B", "2e", 0.2402, 0.25, 0.4177], ["B", "2e", 0.2648, 0.25, 0.7497], ["B", "2e", 0.7587, 0.25, 0.9161]], "relaxed_in": "r²SCAN", "starting_structure": "a calculated one from the Alexandria database"}, "values": {"plasma_frequency_eV": 1.98, "rms_fermi_velocity_1e5_m_per_s": 2.38, "resistivity_times_mean_free_path_1e-16_ohm_m2": 32.2, "lowest_plasma_frequency_eV": 1.46, "highest_plasma_frequency_eV": 2.63, "resistivity_times_mean_free_path_along_best_axis_1e-16_ohm_m2": 20.2, "resistivity_times_mean_free_path_along_worst_axis_1e-16_ohm_m2": 49.8}, "ground_state": {"method": "r²SCAN", "program": "dft", "energy_above_hull_meV_per_atom": 20, "magnetic_order": "none"}, "notes_on_the_results": {"notes": ["The plasma frequency is 2.63 eV along b, 1.66 at 19° from [101] and 1.46 at 11° from [10−1], with a root mean square of 1.98. On their own k-mesh, these sums have 0.29 states per eV and atom at the Fermi level.", "The resistivity times λ is 20.2 × 10⁻¹⁶ Ω m² along b, 42.2 at 15° from [101] and 49.8 at 15° from [10−1], with a harmonic mean of 32.2.", "The remaining notes are on the crystal's structure and ground state.", "The crystal lies 20 meV per atom above another structure of this formula, one from our own calculations in space group Pnma."]}, "run_times": {"this_property": ["r²SCAN single point with band energies, 9 runs (18 atoms, 224 k-points): from 23 s (bands at 114 k-points) to 69 s (bands at 765 k-points) on 16 vCPUs (Intel Xeon), summing to 5.7 min.", "BoltzTraP2, band interpolation and Boltzmann transport, 4 runs (18 atoms, 7 bands): from 2 s (114 irreducible k-points) to 18 s (2,100 irreducible k-points) on 4 vCPUs (AMD EPYC), summing to 25 s.", "Together these used 92 vCPU-minutes."]}}